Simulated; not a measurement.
{"formula": "CsTmZnSe3", "space_group": "Cmcm", "property": "point defect", "of": {"defect": "Ni on Zn's site"}, "method": {"name": "r²SCAN+rVV10 supercell at one k-point, searched from several starting structures in PBEsol, corrected for its size, and set against HSE06's band edges", "program": "VASP 6.6.1, with our DFT code for the band edges and the permittivity, and pydefect 0.10.1 for the correction", "known_error": "Twenty-nine levels of Ti to Cu, nearly all in tetrahedral semiconductors, were 0.2 eV from measured ones on average, but both in gaps of over 3.5 eV were 0.8 too high; formation energies were 0.5 eV off for Schottky and Frenkel pairs, nearly all in halides, and a like calculation of neutral oxygen vacancies was 0.8 eV off."}, "notes": ["Charges from +2 to −2 were calculated, in a supercell of 48 atoms whose images lie 10.0 Å apart. There, at one mean-value k-point, away from Γ, VASP relaxed 23 defect structures with PBEsol, and then, with r²SCAN+rVV10, the best at each charge that the defect held. A relaxation stops, often at its first step in the second functional, once it is predicted to gain under 4 meV more in the first or 8 meV in the second, and that gain is counted. One that runs out of steps may have up to 50 meV left. The size correction (after Kumagai and Oba) uses a static permittivity of 6.7 to 12.2 by axis.", "The competing phases have Tm only as trivalent, so a real phase with another valence could raise the defect's least cost.", "Where Ni has a partly filled d or f shell, its levels are less sure, since r²SCAN misplaces such a shell.", "The remaining notes are on the crystal's structure and ground state.", "Tm is calculated as trivalent, with its 4f electrons held in the core, so their moment and levels are left out. Its PAW file is pslibrary's, regenerated with an added f projector that was set by agreement with VASP.", "Tm's empty 4f level may really lie below the conduction band, and narrow the gap.", "The gap in r²SCAN+rVV10 is usually too narrow, unless a real 4f level lies inside it."], "caution": "Some of these results are doubtful; see the notes after them.", "structure": {"cell": {"a": 4.08, "b": 15.806, "c": 10.761}, "sites": [["Cs", "4c", 0, 0.2583, 0.25], ["Tm", "4a", 0, 0, 0], ["Zn", "4c", 0, 0.5407, 0.25], ["Se", "4c", 0, 0.946, 0.25], ["Se", "8f", 0, 0.3822, 0.5556]], "relaxed_in": "r²SCAN+rVV10", "starting_structure": "a measured one from the Crystallography Open Database"}, "values": {"host_band_gap_eV": 3.07, "stable_charges": [1, 0, -1, -2], "transition_levels": [{"charges": "+1/0", "above_valence_band_eV": 0.26, "below_conduction_band_eV": 2.81}, {"charges": "0/-1", "above_valence_band_eV": 1.51, "below_conduction_band_eV": 1.55}, {"charges": "-1/-2", "above_valence_band_eV": 2.57, "below_conduction_band_eV": 0.5}], "formation_energy_with_fermi_level_at_valence_band_top_eV": {"+1": -0.07, "0": 0.19, "-1": 1.7, "-2": 4.27}, "formation_energy_with_fermi_level_in_mid_gap_eV": 0.17, "growth_for_these_energies": {"favours_the_defect": "most", "chemical_potentials_from_elements_at_0_K_eV": {"Ni": 0.0, "Zn": -1.14}, "in_equilibrium_with": ["solid CsTmSe₂ (structure by analogy)", "solid NiSe from the Materials Project"]}, "unpaired_electrons": {"+1": 3, "0": 2, "-1": 1, "-2": 0}, "capture_of_a_carrier": {"charge_before": 0, "captures": "electron", "zero_phonon_line_eV": 1.55, "relaxation_energy_eV": 0.4, "mean_phonon_energy_meV": 18, "huang_rhys_factor": 21.9, "classical_barrier_to_nonradiative_capture_eV": 0.83, "emission_peak_if_radiative_eV": 1.15, "emission_width_at_300_K_eV": 0.35}}, "ground_state": {"method": "r²SCAN+rVV10", "program": "our DFT code", "energy_above_hull_meV_per_atom": 0, "magnetic_order_without_4f_moments": "none"}, "notes_on_the_results": {"notes": ["Aligned by the mean electrostatic potential, HSE06's valence-band top lies 0.29 eV below r²SCAN+rVV10's, and its conduction-band bottom 0.19 eV above r²SCAN+rVV10's, whose gap is 2.59 eV with the supercell's settings. The 4f electrons of Tm are held in the core, so any band edge, level or trapping that they would bring is left out. Unless it is said below, a deep level stays put while those edges move, so its depth changes by that edge's shift.", "At a charge of 0, with two unpaired electrons and 79% of the atoms' spin on one Ni, it has 4 Se at 2.39 to 2.48 Å, where Zn had 4 Se at 2.42 to 2.53 Å. At a charge of −1, with one unpaired electron and 89% of the atoms' spin on one Ni, it has 4 Se at 2.43 to 2.50 Å, where Zn had 4 Se at 2.42 to 2.53 Å. At a charge of +1, with three unpaired electrons and 59% of the atoms' spin on one Ni, it has 4 Se at 2.33 to 2.40 Å, where Zn had 4 Se at 2.42 to 2.53 Å. At a charge of −2, it has 4 Se at 2.45 to 2.47 Å, where Zn had 4 Se at 2.42 to 2.53 Å.", "At a charge of 0 the defect can capture an electron from the conduction-band bottom, which frees 1.55 eV. The atoms then move, by 3.1 amu^½ Å in mass-weighted distance, and give 0.40 eV to phonons, so the emission peaks at 1.15 eV. Of that relaxation, 0.18 eV is the correction for the cell's size, mostly for the ions' polarisation beyond it. The motion and its forces are only those within the cell. By the forces that set off that motion, the phonons' mean energy is 18 meV, and so the Huang–Rhys factor is 22. That makes the band 0.20 eV wide at half its height in the cold, and 0.35 eV at 300 K. The two states' parabolas cross 0.83 eV up, which is the classical barrier to capture without light. Any error in HSE06's gap passes into these energies. Stiff modes rule the phonons' mean energy, so the Huang–Rhys factor is a lower bound. This isn't the light of a transition within Ni's own d or f shells, which wasn't calculated. In our tests in GaN, this method's emission peaks were 0.15 to 0.9 eV too low.", "With the Fermi level less than 0.07 eV above the valence-band top, or less than 1.37 eV below the conduction-band bottom, its energy is below zero, so it would form until it had pushed the Fermi level back.", "The level (+1/0) lies inside r²SCAN's own valence band, and would leave the gap if it moved with that edge to HSE06's. An electron that might trap itself beside it wasn't sought. Only the nearest neighbours are listed, so longer bonds may be left out. HSE06 often makes so wide a gap too narrow, by a few tenths of an eV or, in the widest, by over 2 eV, so levels may lie further from one edge or both than is given, and one just inside the true gap may be missed. The edges' error also passes into the formation energies of charged states, and of those with a shallow or localised carrier."]}, "run_times": {"this_property": ["Our DFT code, r²SCAN single point, 2 runs (12 atoms): 14 s (48 k-points) and 20 s (120 k-points) on 4 vCPUs (Intel Xeon).", "Our DFT code, r²SCAN single point with band energies (12 atoms, 48 k-points, bands at 52 k-points): 13 s on 16 vCPUs (Intel Xeon).", "Our DFT code, r²SCAN single point with band energies, 2 runs (12 atoms): 13 s (48 k-points, bands at 8 k-points) and 27 s (81 k-points, bands at 4 k-points) on 4 vCPUs (Intel Xeon).", "Our DFT code, HSE06 single point with band energies (12 atoms, 48 k-points, bands at 1 k-point): 2.8 min on 16 vCPUs (Intel Xeon).", "Our DFT code, r²SCAN DFPT Γ-point phonons, permittivity and Born charges with their ground state (12 atoms, 81 k-points, 768-point k-mesh for the field's response in a reduced basis): 26 min on 16 vCPUs (Intel Xeon).", "pydefect, finite-size charge corrections, 25 runs: 2 to 5 s each on 4 vCPUs, summing to 74 s.", "Its runs, timed or not, include those on the perfect crystal, and any on an element, but not those behind its hull of competing phases."]}}